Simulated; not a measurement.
{"formula": "Li3Nd3W2O12", "space_group": "Ia-3d", "property": "refractive index and optical absorption", "method": {"name": "r²SCAN by independent particles, moved to HSE06's gap, without excitons, local fields, phonons or spin–orbit coupling", "program": "our DFT code", "known_error": "We have no test with 4f electrons held in the core, and in our tests on 54 other crystals with direct gaps over 1.2 eV, it missed the refractive index measured below the gap by 3% on average."}, "notes": ["If p, d or f levels of W form a band edge, spin–orbit coupling mixes them, which can brighten a weak or forbidden transition, though not one that parity forbids. The 4f electrons of Nd are held in the core, so every transition from or to them is missing, and the real crystal can absorb light below these onsets.", "The onsets share the error of HSE06's gap. In our tests on 35 oxides of early transition metals to which it gave over 4 eV, HSE06's gap was always wider than the measured one, mostly an edge of absorption, by 1.0 eV on average.", "The remaining notes are on the crystal's structure and ground state.", "Nd is calculated as trivalent, with its 4f electrons held in the core, so their moment and levels are left out. Its PAW file is pslibrary's, regenerated with an added f projector that was set by agreement with VASP.", "The gap in r²SCAN is usually too narrow, but the 4f levels that are left out, above all Pr's and Tb's, can really lie inside a wide gap, and make the real one narrower still.", "The ground state's values with spin–orbit coupling are our DFT code's without it, plus the changes that VASP finds in r²SCAN, since our DFT code can't add it with our PAW files that hold 4f electrons in the core."], "caution": "Some of these results are doubtful; see the notes after them.", "values": {"refractive_index_at_long_wavelengths": 2.07, "electronic_permittivity": 4.28, "refractive_index_at_589_nm": 2.12, "abbe_number": 28, "onset_of_direct_absorption_at_1_per_μm_eV": 5.11, "onset_above_band_gap_eV": 0.32, "onset_of_direct_absorption_at_10_per_μm_eV": 5.23, "direct_absorption_at_589_nm_per_μm": 0, "efficiency_of_an_ideal_solar_cell_0.5_μm_thick_by_direct_absorption_percent": 0.0}, "structure": {"cell": {"a": 12.488}, "sites": [["Li", "24d", 0.375, 0, 0.25], ["Nd", "24c", 0.125, 0, 0.25], ["W", "16a", 0, 0, 0], ["O", "96h", 0.0289, 0.0513, 0.6427]], "relaxed_in": "r²SCAN", "starting_structure": "a calculated one from the Materials Project"}, "ground_state": {"method": "r²SCAN", "program": "our DFT code", "energy_above_hull_meV_per_atom": 0, "magnetic_order_without_4f_moments": "none"}, "notes_on_the_results": {"notes": ["Every transition is moved up by 1.06 eV, which makes the least direct gap 4.81 eV, as in HSE06. That is also its band gap, to within 0.02 eV.", "The transition across r²SCAN's least direct gap, at Γ, is forbidden or nearly so: its Kane energy 2|p|²/m is under 0.01 eV. The first transition at that point whose mean Kane energy is 1 eV or more lies 0.42 eV higher.", "Up to 12 eV, the mean ε₂, smoothed by 0.1 eV, has peaks of 7.2 at 5.7 eV, 2.9 at 7.5 eV, 7.0 at 10.1 eV and 7.1 at 11.7 eV.", "Spin–orbit coupling, which is left out, narrows the least direct gap by an estimated 0.06 eV, and may move the onsets by as much."]}, "run_times": {"this_property": ["Our DFT code, HSE06 single point with band energies (80 atoms, 2×2×2 k-mesh, bands at 1 k-point): 4.0 min on 32 vCPUs (Intel Xeon).", "Our DFT code, r²SCAN single point with independent-particle optics (80 atoms, 3×3×3 k-mesh, 601 bands, k·p interpolation between the k-points): 2.9 min on 16 vCPUs (Intel Xeon).", "Our DFT code, r²SCAN single point with independent-particle optics (80 atoms, 3×3×3 k-mesh, 1 k-point for the optics, 229 empty bands): 78 s on 16 vCPUs (Intel Xeon).", "Together these used 3.3 vCPU-hours."]}}